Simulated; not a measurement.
{"formula": "Mg2CoGe", "space_group": "P6_3/mmc", "property": "electric field gradients and quadrupole couplings", "method": {"name": "r²SCAN", "program": "dft", "known_error": "In our tests on 74 crystals, 83 quadrupole couplings of various elements lay typically 10% from the measured ones, and within 25% four times in five, though small ones can be far off."}, "notes": ["The gradients are for atoms at rest. Vzz is the tensor's principal value of largest size. A coupling is the size of eQVzz/h, for the isotope's tabulated quadrupole moment Q (Stone, IAEA, INDC(NDS)-0833, 2021).", "The remaining notes are on the crystal's structure and ground state.", "r²SCAN puts the magnetic metals Cr, Fe and Co too low in energy beside many of their compounds, so one that has been made can seem unstable, most of all where that element is among its competing phases."], "caution": "Some of these results are doubtful; see the notes after them.", "values": {"sites": {"Mg": {"Vzz_1e21_V_per_m2": -0.09, "asymmetry": 0.0, "isotope": "25Mg", "quadrupole_coupling_size_MHz": 0.451, "highest_NQR_line_MHz": 0.135}, "Co": {"Vzz_1e21_V_per_m2": -0.39, "asymmetry": 0.0, "Vzz_axis": "along c", "isotope": "59Co", "quadrupole_coupling_size_MHz": 3.92, "highest_NQR_line_MHz": 0.839}, "Ge": {"Vzz_1e21_V_per_m2": 16.9, "asymmetry": 0.0, "isotope": "73Ge", "quadrupole_coupling_size_MHz": 80.0, "highest_NQR_line_MHz": 13.3}}}, "structure": {"cell": {"a": 4.101, "c": 8.888}, "sites": [["Mg", "4f", "1/3", "2/3", 0.5871], ["Co", "2c", "1/3", "2/3", 0.25], ["Ge", "2b", 0, 0, 0.25]], "relaxed_in": "r²SCAN", "starting_structure": "a calculated one from the Alexandria database"}, "ground_state": {"method": "r²SCAN", "program": "dft", "energy_above_hull_meV_per_atom": 139, "magnetic_order": "none"}, "notes_on_the_results": {"notes": ["By Löwdin's projections, Co's d orbitals hold 8.20 electrons, and dxy + dx²−y² − (dxz + dyz)/2 − dz² is −0.10, with z along the axis of Vzz. These counts move charge from anions to cations, so they compare only between sites with like neighbours, and to about 0.03 electron. A positive imbalance makes Vzz more positive, but uneven p orbitals, which aren't counted, often outweigh it.", "At Mg and Ge, a coarser mesh of k-points may change the gradient by up to a quarter, or by 0.04 × 10²¹ V/m² where it is small."]}, "run_times": {"this_property": ["r²SCAN single point with electric field gradients (8 atoms, 4,000 k-points): 11 s on 16 vCPUs (AMD EPYC).", "r²SCAN single point with electric field gradients (8 atoms, 1,792 k-points): 17 s on 4 vCPUs (AMD EPYC).", "r²SCAN single point (8 atoms, 864 k-points): 15 s on 4 vCPUs (AMD EPYC).", "Together these used 5.1 vCPU-minutes."]}}